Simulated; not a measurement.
{"material": "amorphous Ge₃₄Sb₂₈Te₃₈", "family": "infrared chalcogenide glasses", "design": {"base": "Ge", "second": "Sb", "second_percent": 28, "third": "Te", "third_percent": 38, "fourth": null, "fourth_percent": 0}, "nominal_atomic_percent": {"Ge": 34.0, "Sb": 28.0, "Te": 38.0}, "method": "One cell of this glass, which learned potentials quenched from the melt and DFT then relaxed. One cell's values scatter about the glass's. The melts were cooled under a load, which was chosen to bring six trial glasses near their measured densities. So fast a quench leaves more disorder than a real glass has, and the composition may really crystallise or unmix. VASP then calculated the cells in r²SCAN+rVV10 at one k-point, without spin. A cell counts as relaxed if no force is over 0.15 eV/Å. A learned potential proposes how the ions follow a strain or a field, and directions in which it slides are pinned. That can leave one cell's modulus a fifth too high. The moduli are Voigt's averages, an upper bound. Neighbours are counted within 0.4 Å of the sum of their covalent radii but not across four-membered rings, and their means are over the atoms. The mean bond length averages each kind of bond's median. The formation energy is from the elements' crystals and molecules, whose runs had their own cutoff and k-meshes, with no correction. The electrons' responses are plain r²SCAN's. The spectrum is of independent electrons on a finer mesh, with the empty bands raised by HSE06's shift. Tauc's line is fitted where α is 100,000 to 400,000 per cm. The index is at 1550 nm, from that spectrum alone. The index leaves out the defects' absorption, below the Tauc gap or under 0.25 eV in r²SCAN. A nearly gapless cell's index can be a fifth from the others'.", "check_against_measurements": {"summary": "Against measurements on chalcogenide films and glasses, this method's mean error, and its root-mean-square error in a change, were: density 3% low and 4% (32 cases, and 1 with no value); Young's modulus 14% low and 20% (32 cases); index 7% high and 11% (18 cases); dielectric constant κ 4% high and 24% (8 cases, and 2 with no value); Tauc gap 22% low and 29% (27 cases). Over amorphous materials of all sorts, they were 1% high and 2% for 50 bond lengths, and 1% high and 13% for 53 coordination numbers. Between like materials the Tauc gap did no better than predicting no change. There were too few cases to judge dielectric constant κ. No formation energy or thermal conductivity was compared.", "properties": {"density": {"bar": "met", "least_change_taken_as_resolved": "10%"}, "Young's modulus": {"bar": "missed, with an error in a change of 20%, against a bar of 13% and 44% for predicting no change", "least_change_taken_as_resolved": "22%"}, "refractive index": {"bar": "missed, with an error in a change of 11%, against a bar of 3.5% and 22% for predicting no change", "least_change_taken_as_resolved": "13%"}, "mean bond length": {"bar": "missed, with an error in a change of 2.7% among films, against a bar of 2% and 22% for predicting no change", "least_change_taken_as_resolved": "4%"}, "mean coordination number": {"bar": "missed, with an error in a change of 13% (15% among films), against a bar of 10% and 69% for predicting no change", "least_change_taken_as_resolved": "17%"}}, "failed": {"Tauc gap, between like materials": "an error in a change of 29%, against a bar of 9% and 24% for predicting no change"}}, "atoms_in_the_cell": {"Ge": 34, "Sb": 28, "Te": 38}, "density_g_per_cm3": 5.723, "youngs_modulus_gpa": 33.025, "mean_coordination": 3.04, "mean_bond_length_angstrom": 2.739, "formation_energy_ev_per_atom": 0.084, "refractive_index": 5.551, "tauc_gap_ev": 0.316, "bulk_modulus_gpa": 22.573, "shear_modulus_gpa": 13.145, "hse06_gap_between_levels_at_gamma_ev": 0.631, "failures": ["It gave no response to a field. Its ε∞ was very uneven or far too large, as a level in the gap can make it, and is left out."], "structure_from_the_learned_potential": {"cubic_cell_side_angstrom": 14.504, "positions_angstrom": {"Ge": [[12.207, 8.201, 9.087], [11.13, 6.909, 4.988], [5.712, 6.666, 8.722], [3.583, 14.039, 2.855], [3.914, 3.205, 9.275], [1.975, 12.448, 13.23], [8.281, 11.377, 13.968], [2.379, 10.405, 6.005], [2.788, 5.041, 0.959], [1.186, 11.411, 4.064], [9.894, 14.333, 7.306], [9.336, 13.224, 2.443], [14.312, 3.447, 12.158], [0.884, 14.297, 11.769], [1.122, 6.554, 14.235], [0.58, 3.581, 4.135], [2.773, 10.256, 12.081], [13.132, 2.161, 14.108], [3.212, 6.164, 11.659], [8.22, 12.018, 11.5], [1.774, 10.402, 1.91], [6.336, 3.74, 5.771], [5.56, 2.235, 7.724], [12.663, 3.212, 3.802], [10.735, 4.765, 3.773], [9.955, 0.876, 1.229], [2.203, 3.03, 2.269], [1.168, 8.072, 1.742], [3.751, 11.106, 7.935], [13.141, 10.957, 6.634], [3.392, 13.806, 0.314], [6.194, 10.732, 2.844], [3.428, 9.506, 9.798], [5.024, 5.084, 10.427]], "Sb": [[12.375, 2.601, 6.419], [3.554, 6.965, 7.251], [7.613, 13.864, 5.953], [9.121, 6.215, 12.374], [13.373, 7.286, 2.904], [1.483, 3.926, 8.288], [13.539, 13.476, 7.719], [8.085, 2.551, 2.328], [4.407, 8.795, 5.203], [0.524, 6.137, 5.038], [2.37, 3.816, 12.843], [0.752, 1.957, 6.322], [5.301, 0.344, 13.115], [13.019, 10.46, 10.652], [6.162, 10.238, 7.178], [7.239, 3.997, 11.438], [8.527, 7.457, 5.681], [3.289, 1.491, 11.299], [6.501, 2.988, 14.042], [11.13, 0.805, 11.075], [10.703, 9.784, 12.256], [9.182, 5.149, 1.632], [10.919, 4.497, 11.011], [6.079, 9.033, 9.842], [3.923, 13.507, 9.104], [7.068, 1.226, 9.744], [9.913, 8.742, 1.554], [1.649, 7.443, 9.868]], "Te": [[0.38, 9.106, 7.184], [5.55, 12.047, 11.943], [12.577, 5.712, 6.866], [4.903, 12.428, 4.508], [12.838, 14.069, 13.038], [7.274, 6.468, 3.38], [2.914, 6.775, 3.159], [7.682, 5.398, 7.539], [6.958, 12.93, 1.268], [3.956, 8.145, 13.314], [11.678, 7.784, 14.037], [8.749, 14.479, 12.416], [4.164, 10.749, 0.989], [13.327, 5.798, 11.506], [8.996, 11.754, 4.649], [9.222, 2.928, 4.984], [12.376, 1.091, 2.315], [1.478, 1.305, 0.4], [11.755, 14.365, 5.466], [6.997, 12.97, 8.573], [13.13, 10.899, 4.026], [3.658, 4.556, 5.925], [10.907, 9.801, 7.32], [4.449, 1.996, 3.176], [9.497, 2.117, 8.566], [11.132, 12.917, 9.335], [5.368, 5.351, 0.476], [13.752, 5.036, 1.127], [7.539, 8.907, 0.062], [1.077, 12.545, 9.732], [10.689, 11.498, 0.862], [3.855, 0.524, 6.717], [0.413, 8.926, 12.123], [14.236, 2.178, 9.86], [9.57, 8.082, 10.215], [1.154, 13.979, 3.85], [0.102, 11.583, 0.323], [10.589, 3.033, 13.428]]}}, "structure_relaxed_by_dft": {"cubic_cell_side_angstrom": 14.6, "positions_angstrom": {"Ge": [[12.35, 8.455, 9.289], [11.272, 6.701, 5.172], [5.808, 6.684, 8.767], [3.588, 14.172, 2.83], [4.124, 3.184, 9.354], [1.881, 12.521, 13.426], [8.282, 11.359, 14.115], [2.438, 10.485, 6.104], [2.854, 5.09, 0.896], [1.313, 11.524, 4.142], [10.031, 14.56, 7.179], [9.35, 13.363, 2.536], [14.54, 3.188, 12.13], [0.865, 14.402, 11.945], [1.422, 6.914, 14.266], [0.494, 3.551, 4.173], [2.74, 10.337, 12.208], [13.085, 1.944, 13.948], [3.145, 6.045, 11.7], [8.101, 11.87, 11.582], [1.892, 10.422, 2.015], [6.549, 3.79, 5.78], [5.706, 2.212, 7.713], [12.82, 3.565, 3.132], [10.722, 4.525, 4.086], [9.865, 0.914, 1.029], [2.167, 3.09, 2.281], [1.179, 8.121, 1.845], [3.796, 11.173, 8.048], [13.315, 11.035, 6.663], [3.355, 13.945, 0.279], [6.212, 10.775, 2.817], [3.465, 9.538, 9.909], [5.092, 5.154, 10.505]], "Sb": [[12.548, 3.027, 6.96], [3.642, 7.132, 7.329], [7.661, 14.063, 5.981], [9.249, 6.228, 12.417], [13.441, 7.526, 3.021], [1.75, 4.02, 8.282], [13.577, 13.65, 7.718], [8.031, 2.738, 2.006], [4.49, 8.887, 5.256], [0.626, 6.149, 4.986], [2.495, 3.667, 13.008], [0.627, 2.053, 6.437], [5.324, 0.307, 13.184], [13.103, 10.756, 10.795], [6.209, 10.271, 7.267], [7.358, 4.097, 11.482], [8.745, 7.418, 5.915], [3.367, 1.459, 11.296], [6.404, 3.174, 14.081], [11.167, 0.591, 11.046], [10.737, 10.011, 12.235], [9.351, 5.3, 1.882], [11.187, 4.614, 11.004], [6.168, 9.048, 9.916], [3.88, 13.618, 9.138], [7.177, 1.119, 9.769], [9.999, 8.736, 1.592], [1.613, 7.519, 9.921]], "Te": [[0.445, 9.11, 7.168], [5.426, 12.238, 11.993], [12.841, 5.893, 7.221], [4.834, 12.493, 4.437], [12.914, 13.967, 13.07], [7.404, 6.588, 3.603], [2.957, 6.696, 3.205], [7.841, 5.343, 7.716], [6.972, 12.99, 1.301], [3.826, 8.048, 13.428], [11.787, 8.108, 14.031], [8.829, 14.259, 12.459], [4.216, 10.729, 0.932], [13.599, 5.643, 11.993], [8.958, 11.853, 4.748], [9.101, 2.637, 5.034], [12.407, 1.247, 1.931], [1.444, 1.296, 0.437], [11.957, 0.023, 5.438], [7.111, 13.049, 8.569], [13.319, 10.965, 4.041], [3.587, 4.634, 6.136], [11.075, 9.816, 7.319], [4.392, 2.062, 3.245], [9.636, 2.1, 8.736], [11.123, 12.9, 9.128], [5.483, 5.454, 0.779], [13.281, 5.25, 1.171], [7.575, 8.867, 0.208], [1.083, 12.728, 9.792], [10.653, 11.567, 0.973], [3.884, 0.551, 6.728], [0.354, 9.005, 12.161], [13.688, 2.233, 9.642], [9.623, 8.111, 10.257], [1.144, 14.071, 3.775], [0.094, 11.527, 0.459], [10.617, 2.864, 13.239]]}}, "run_times": ["melt and quench on a learned NEP in LAMMPS, and an anneal on PET-MAD-S 1.6, 6 runs (100 atoms): 1,034 to 1,207 s each on 4 vCPUs (AMD EPYC).", "r²SCAN+rVV10 relaxation in VASP, 5 runs (100 atoms): 682 to 1,267 s each on 16 vCPUs (AMD EPYC).", "r²SCAN response to a field in VASP, 2 runs (100 atoms): 3,055 to 3,245 s each on 16 vCPUs (AMD EPYC).", "r²SCAN+rVV10 force constants in VASP, 2 runs (100 atoms): 406 to 682 s each on 16 vCPUs (AMD EPYC, Intel Xeon).", "r²SCAN+rVV10 elastic constants in VASP, 5 runs (100 atoms): 821 to 2,198 s each on 16 vCPUs (AMD EPYC, Intel Xeon).", "HSE06 levels in VASP, 3 runs (100 atoms): 226 to 304 s each on 16 vCPUs (AMD EPYC, Intel Xeon).", "r²SCAN optical spectrum in VASP, 3 runs (100 atoms): 476 to 642 s each on 16 vCPUs (AMD EPYC).", "r²SCAN response to a field in VASP, with no result: 3,735 s on 16 vCPUs (Intel Xeon)."]}